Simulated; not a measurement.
{"formula": "NaSrTlSn", "space_group": "F-43m", "property": "Bader charges", "method": {"name": "r²SCAN, with Bader's analysis of the density", "program": "our DFT code", "known_error": "In our tests on over 100 crystals, our DFT code's and VASP's mean charges of an element differed by 0.01 e in the median, and by about 0.3 e at most, in perchlorates, where our DFT code's match a calculation with all the electrons."}, "notes": ["A Bader charge is not an oxidation state: in a salt it's usually smaller, and in an alloy it also counts how the atoms share the space.", "Our own script averages the atoms' charges, and gives any maximum of the density on a bond between two like atoms of a non-metal or metalloid to those atoms.", "The values leave out spin–orbit coupling.", "The remaining notes are on the crystal's structure and ground state.", "With spin–orbit coupling a gap in r²SCAN is usually too narrow, so it needn't be nearer the real one than the gap without."], "caution": "The crystal's structure or ground state is in some doubt; see the notes after the results.", "structure": {"cell": {"a": 7.855}, "sites": [["Na", "4a", 0, 0, 0], ["Sr", "4b", 0.5, 0.5, 0.5], ["Tl", "4c", 0.25, 0.25, 0.25], ["Sn", "4d", 0.75, 0.75, 0.75]], "relaxed_in": "r²SCAN", "starting_structure": "a calculated one from the Alexandria database"}, "values": {"mean_charges_e": {"Na": 0.79, "Sr": 1.29, "Tl": -0.56, "Sn": -1.53}, "mean_basin_volumes_Å3": {"Na": 10.3, "Sr": 21.0, "Tl": 39.6, "Sn": 50.2}}, "ground_state": {"method": "r²SCAN", "program": "our DFT code", "energy_above_hull_meV_per_atom": 52, "magnetic_order": "none"}, "notes_on_the_results": {"notes": ["The remaining notes are on the crystal's structure and ground state.", "In r²SCAN, a gap as narrow as this crystal's is often half the real one, or less."]}, "run_times": {"this_property": ["Our DFT code, r²SCAN single point with Bader charges (4 atoms, 7×7×7 k-mesh): 8 s on 4 vCPUs (Intel Xeon)."]}}